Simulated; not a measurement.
{"formula": "Sr7Au3", "space_group": "P6_3mc", "property": "optical response and colour of a metal", "method": {"name": "r²SCAN", "program": "dft", "known_error": "In our tests on 21 metals, its reflectance near 633 nm missed the measured one by 4 percentage points in the median, but by 19 to 28 in copper, TiN and AuAl₂, and in an earlier test by 38 in VN."}, "notes": ["The spectrum is that of independent particles, without local fields or spin–orbit coupling. The free electrons' damping isn't calculated, but taken as 0.1 eV. The transitions between bands are smeared by 0.1 eV, and their lifetimes, which would smooth peaks and dips, are left out.", "A reflectance is a flat surface's at normal incidence, and the colour is that of its mirror reflection in daylight. They and ε are means over polarisations. The film is free-standing and has that mean ε, and the sunlight is AM1.5G. The sphere is far smaller than the wavelength, and a value for a range is a mean over photon energy.", "r²SCAN puts the filled d bands of Au too high, so any transitions from them begin too low, in a true metal by some tenths of an eV.", "The lowest plasmon is taken as the first energy at which ε₁ rises through zero with an ε₂ under 2, or under 5 if that zero is sharp. The strongest peak of energy loss can lie far higher."], "structure": {"cell": {"a": 11.091, "c": 7.234}, "sites": [["Sr", "2b", "1/3", "2/3", 0], ["Sr", "6c", 0.1248, 0.8752, 0.203], ["Sr", "6c", 0.4579, 0.5421, 0.5298], ["Au", "6c", 0.1883, 0.8117, 0.7929]], "relaxed_in": "r²SCAN", "starting_structure": "a measured one from the Crystallography Open Database"}, "values": {"unscreened_plasma_energy_of_free_electrons_eV": 1.84, "polarisation_of_plasmon_and_onset": "none, as they are those of the mean ε", "lowest_plasmon_eV": 3.79, "interband_onset_eV": null, "width_of_clear_window_above_plasmon_eV": 0.0, "reflectance_percent": {"450 nm": 64, "550 nm": 70, "633 nm": 67, "650 nm": 67}, "permittivity_at_633_nm": {"ε1": -9.3, "ε2": 9.8}, "interband_ε2": {"0.5 eV": 56, "0.75 eV": 42, "1 eV": 33, "1.25 eV": 25, "1.5 eV": 17, "2 eV": 9.3, "3 eV": 2.3, "5 eV": 3.8}, "plasmonic_quality_−ε1/ε2_at_633_nm": 0.94, "colour_CIELAB": {"L*": 87, "a*": -3, "b*": 5, "C*": 6}, "sunlight_absorbed_by_an_opaque_piece_percent": 34, "daylight_through_a_10_nm_film_percent": 49, "width_of_hyperbolic_range_eV": 0.0, "absorption_of_a_small_sphere_in_water_um2_per_um3": {"400 to 700 nm": 61, "700 to 1350 nm": 6.3}, "mean_interband_ε2_from_800_to_2500_nm": 33}, "ground_state": {"method": "r²SCAN", "program": "dft", "energy_above_hull_meV_per_atom": 0, "magnetic_order": "none"}, "notes_on_the_results": {"notes": ["The free electrons' plasma energy is 1.84 eV (1.8 across c and 1.9 along c). With the transitions between bands, the lowest plasmon lies at 3.79 eV, where the mean ε₁ rises through zero and ε₂, with the free electrons' part, is 1.0. By axis, the lowest plasmons are: 3.82 eV across c and 3.72 eV along c.", "Up to 8 eV, the mean ε₂ of the transitions between bands has a local peak of 4.2 at 5.2 eV. It is already over 1 at 0.3 eV, the lowest energy that is looked at, so no onset is given. It is over 1 at the plasmon, so no clear window, in which it would stay under 1, opens there.", "Between 0.5 and 5 eV, a small sphere of it in water absorbs with its most prominent peak at 3.08 eV, where its cross-section for each volume is 132 μm² per μm³ and ε is −2.8 + 2.1i for the polarisation that absorbs most. The sphere's plasmon needs ε₁ near −3.5 and a small ε₂.", "From 6.84 eV to 7.02 eV, ε₁ is negative for one polarisation and positive for another, and that is the widest of several such stretches. But to count as hyperbolic it has to be larger in size than ε₂ in both, and no such range is 0.05 eV wide. Within that stretch it comes nearest at 6.93 eV, where ε is −0.05 + 1.8i across c and 0.05 + 1.8i along c."]}, "run_times": {"this_property": ["r²SCAN single point with independent-particle optics (20 atoms, 96 k-points, 271 empty bands): 41 min on 16 vCPUs (AMD EPYC)."]}}